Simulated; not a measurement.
{"case": "Sb in place of Ge or Si at the interface of Si₀.₅Ge₀.₅ on Ge(001)", "method": "The results below are calculated by density functional theory, and not measured. Each follows the name of its functional. The learned potential PET-MAD relaxed 181 starting structures. From its lowest and displacements of the best, r²SCAN in our DFT code (PAW, 500 eV, Gaussian smearing of 0.1 eV) relaxed 23 to 0.02 eV/Å on a shifted 3×3 k-mesh, and gave the listed sites' values on 7×7. The cell keeps the clean superlattice's size. HSE06, also in our DFT code, ran on the whole cell at r²SCAN's structures. Its value is its difference from r²SCAN on 3×3, added to r²SCAN's. Taking that on 2×2 instead moves the energies and shifts that are given by up to 0.01 eV. Band edges are the bulk crystal's in the same functional, placed in the cell by the potential at its atoms. For the lower density, only each region's lowest site, and any undistorted rival of a distorted one, were relaxed again by r²SCAN in a wider cell, with spin where they had it and values on 4×4. The meshes leave a change of under about 0.03 eV between the densities unresolved. A site has spin only where a moment is given. Nothing has spin–orbit coupling.", "check_against_measurements": "Eight partition energies, of B, P and As between Si or Ge and SiGe and of Be and Zn at junctions on GaAs and InP, were compared with values worked out from measured concentrations, after scaling to the measured alloy where that differed. r²SCAN had the preferred side right in all eight and missed them by 0.05 eV (root mean square), and HSE06 by 0.07 eV, against 0.12 eV for guessing no preference. Arsenic was tested only against Ge, and the values on Si are means over two ordered alloys, of which that with 25% Ge gave P no preference. No measurement tested the segregation energies to the interface itself, the shifts, the offsets, any interstitial, any other dopant or host, or any other sort of junction.", "numerical_checks": "In 13 cases at such junctions, r²SCAN single points in VASP came within 0.02 eV of our DFT code's for one segregation energy each and any shift, and a finer k-mesh moved those by up to 0.02 eV. A longer search found no lower site for that energy. In eight more, with Li, Na, Cu, Br, Tl, Pb, Sc and Cd, r²SCAN in VASP came within 0.03 eV.", "limits": "This is one ordered interface at 0 K, with one dopant atom in each cell. It has no steps, dislocations, vacancies, clusters or second phases, which can dominate a real sample, and nothing tests whether so much of the dopant would dissolve.", "interface": "Calculated figures here are r²SCAN's, unless another method is named. The cell is a coherent (001) superlattice of 28 Å of Ge and 27 Å of Si₀.₅Ge₀.₅, in the diamond structure, at r²SCAN's lattice constant of Ge (a = 5.676 Å). The Si₀.₅Ge₀.₅ is stretched by 2.3% in the plane. The Si₀.₅Ge₀.₅ is an ordered stand-in for the random alloy, in which every atom has two Ge and two Si neighbours. In r²SCAN the clean cell has a gap of only 0.28 eV on a k-mesh through Γ, so a small shift of the bands can move charge between the layers. The atoms and the period were relaxed in r²SCAN from the ideal lattice's sites. No intermixed or stepped interface was tried, and there are no dislocations.", "definitions": "The segregation energy is that of the cell with Sb on the lowest site found at the interface, less that with it on the lowest found in one side's interior, both in place of Ge or Si. It is negative where the dopant prefers the interface, which reaches from about 3.7 Å under the boundary to 2.7 Å over it. The boundary is the height at which Ge, below, meets Si₀.₅Ge₀.₅. The energies in sites count from that lowest site at the interface. Every cell is neutral and has one dopant, so in an interior too the dopants form a sheet. Its carriers can pass to the other side, 1 to 2 nm away, so that reference isn't a bulk crystal's at a set Fermi level. The shift is the rise that the dopant gives to the bands of Si₀.₅Ge₀.₅ against those of Ge, from the electrostatic potential at each side's deep atoms, followed along its slope to the boundary. Only one of the cell's two interfaces is doped. An offset is the edge of Si₀.₅Ge₀.₅ less that of Ge. Sb was also tried as an interstitial, with DFT only where the potential put that near the lowest. Sites that replace different atoms are compared at the chemical potentials that the crystals Ge and SiGe set.", "warnings": ["The alloy is one ordered arrangement. In r²SCAN two such alloys on Si departed from a steady trend with Ge by about 0.1 eV in the conduction offset and 0.06 eV in donors' energies, so smaller values needn't have a random alloy's sign."], "dopant_density_in_1e14_per_cm2": 1.55, "segregation_energy_eV": {"from the interior of Ge": {"r2SCAN": -0.13, "HSE06": -0.12}, "from the interior of Si₀.₅Ge₀.₅": {"r2SCAN": 0.07, "HSE06": 0.07}}, "band_offset_shift_eV": {"r2SCAN": null, "HSE06": null}, "lowest_site_at_the_interface": {"relaxed_in": "r2SCAN", "place": "the second atomic layer of Si₀.₅Ge₀.₅", "sort": "in place of Ge", "height_over_the_boundary_A": 2.0, "neighbours": "2 Si at 2.60 Å and 2 Ge at 2.65 Å", "replaces_atom": 85}, "partition_energy_eV": {"inside Si₀.₅Ge₀.₅ less inside Ge": {"r2SCAN": -0.2, "HSE06": -0.19}}, "band_offsets_eV": {"r2SCAN": {"clean": {"valence": -0.09, "conduction": -0.13}}, "HSE06": {"clean": {"valence": -0.11, "conduction": -0.23}}}, "at_a_lower_density_in_r2SCAN": {"dopant_density_in_1e14_per_cm2": 0.78, "segregation_energy_eV": {"from the interior of Ge": -0.08, "from the interior of Si₀.₅Ge₀.₅": 0.07}, "band_offset_shift_eV": null, "neighbours_at_the_interface": "2 Si at 2.60 Å and 2 Ge at 2.64 to 2.65 Å"}, "sites": [{"relaxed_in": "r2SCAN", "place": "the interior of Ge", "sort": "in place of Ge", "height_over_the_boundary_A": -14.9, "neighbours": "4 Ge at 2.64 Å", "replaces_atom": 37, "counts_as_the_interface": false, "energy_eV": {"r2SCAN": 0.13, "HSE06": 0.12}}, {"relaxed_in": "r2SCAN", "place": "the sixth atomic layer of Ge", "sort": "in place of Ge", "height_over_the_boundary_A": -7.8, "neighbours": "4 Ge at 2.64 Å", "replaces_atom": 57, "counts_as_the_interface": false, "energy_eV": {"r2SCAN": 0.13}}, {"relaxed_in": "r2SCAN", "place": "the third atomic layer of Ge", "sort": "in place of Ge", "height_over_the_boundary_A": -3.5, "neighbours": "4 Ge at 2.64 Å", "replaces_atom": 71, "counts_as_the_interface": true, "energy_eV": {"r2SCAN": 0.1}, "band_offset_shift_eV": {"r2SCAN": null}}, {"relaxed_in": "r2SCAN", "place": "the first atomic layer of Ge", "sort": "in place of Ge", "height_over_the_boundary_A": -0.7, "neighbours": "1 Si at 2.59 Å and 3 Ge at 2.64 Å", "replaces_atom": 77, "counts_as_the_interface": true, "energy_eV": {"r2SCAN": 0.08}, "band_offset_shift_eV": {"r2SCAN": null}}, {"relaxed_in": "r2SCAN", "place": "the first atomic layer of Si₀.₅Ge₀.₅", "sort": "in place of Ge", "height_over_the_boundary_A": 0.7, "neighbours": "1 Si at 2.60 Å and 3 Ge at 2.64 to 2.65 Å", "replaces_atom": 81, "counts_as_the_interface": true, "energy_eV": {"r2SCAN": 0.02, "HSE06": 0.02}, "band_offset_shift_eV": {"r2SCAN": null, "HSE06": null}}, {"relaxed_in": "r2SCAN", "place": "the first atomic layer of Si₀.₅Ge₀.₅", "sort": "in place of Si", "height_over_the_boundary_A": 0.7, "neighbours": "1 Si at 2.59 Å and 3 Ge at 2.64 Å", "replaces_atom": 83, "counts_as_the_interface": true, "energy_eV": {"r2SCAN": 0.07}, "band_offset_shift_eV": {"r2SCAN": null}}, {"relaxed_in": "r2SCAN", "place": "the second atomic layer of Si₀.₅Ge₀.₅", "sort": "in place of Ge", "height_over_the_boundary_A": 2.0, "neighbours": "2 Si at 2.60 Å and 2 Ge at 2.65 Å", "replaces_atom": 85, "counts_as_the_interface": true, "energy_eV": {"r2SCAN": 0.0, "HSE06": 0.0}, "band_offset_shift_eV": {"r2SCAN": null, "HSE06": null}}, {"relaxed_in": "r2SCAN", "place": "the second atomic layer of Si₀.₅Ge₀.₅", "sort": "in place of Si", "height_over_the_boundary_A": 2.1, "neighbours": "2 Si at 2.59 Å and 2 Ge at 2.64 Å", "replaces_atom": 87, "counts_as_the_interface": true, "energy_eV": {"r2SCAN": 0.07}, "band_offset_shift_eV": {"r2SCAN": null}}, {"relaxed_in": "r2SCAN", "place": "the interior of Si₀.₅Ge₀.₅", "sort": "in place of Ge", "height_over_the_boundary_A": 13.0, "neighbours": "2 Si at 2.60 Å and 2 Ge at 2.64 Å", "replaces_atom": 117, "counts_as_the_interface": false, "energy_eV": {"r2SCAN": -0.07, "HSE06": -0.07}}, {"relaxed_in": "r2SCAN", "place": "the interior of Si₀.₅Ge₀.₅", "sort": "in place of Si", "height_over_the_boundary_A": 13.0, "neighbours": "2 Si at 2.59 Å and 2 Ge at 2.64 Å", "replaces_atom": 119, "counts_as_the_interface": false, "energy_eV": {"r2SCAN": -0.02}}], "change_in_an_electrons_potential_energy": {"about": "In r²SCAN, with the dopant on that lowest site: the median over the other atoms in slices of 4 Å, against the deep atoms of Ge.", "height_over_the_boundary_A": [-26, -22, -18, -13, -10, -6, -2, 2, 6, 10, 14, 18, 23, 26], "eV": [0.12, 0.08, 0.04, 0.0, -0.04, -0.1, -0.18, -0.2, 0.0, 0.13, 0.19, 0.2, 0.19, 0.15]}, "why_null": ["For r²SCAN's shift, HSE06's shift, the lower density's shift and a shift in sites: the doped cell has a partly filled band or bent bands, so that the shift depends on where it's read."], "structures": {"about": "Cartesian positions in Å, both relaxed in r²SCAN. The doped one has the lowest site at the interface, and began from PET-MAD's relaxed structure. Atoms count from 1.", "cell": [[8.0271, 0.0, 0.0], [0.0, 8.0271, 0.0], [0.0, 0.0, 55.6562]], "boundary_z": 28.35, "clean": ["Ge 0.008 -0.032 0.708", "Ge 4.022 3.981 0.708", "Ge 4.005 0.029 0.694", "Ge -0.008 4.042 0.694", "Ge 2.010 0.008 2.128", "Ge 6.024 4.022 2.128", "Ge 6.017 -0.009 2.113", "Ge 2.004 4.005 2.113", "Ge 1.998 2.010 3.546", "Ge 6.011 6.024 3.546", "Ge 2.015 6.017 3.530", "Ge 6.029 2.003 3.531", "Ge 4.017 2.008 4.949", "Ge 0.003 6.022 4.949", "Ge 4.010 6.019 4.964", "Ge -0.004 2.006 4.964", "Ge 0.001 -0.003 6.376", "Ge 4.015 4.010 6.376", "Ge 4.012 0.004 6.374", "Ge -0.001 4.017 6.374", "Ge 2.007 0.002 7.794", "Ge 6.021 4.015 7.794", "Ge 6.020 -0.001 7.792", "Ge 2.006 4.013 7.792", "Ge 2.006 2.008 9.213", "Ge 6.019 6.021 9.213", "Ge 2.008 6.020 9.210", "Ge 6.022 2.007 9.210", "Ge 4.015 2.008 10.629", "Ge 0.001 6.021 10.629", "Ge 4.013 6.021 10.631", "Ge 0.000 2.008 10.631", "Ge 0.000 0.001 12.048", "Ge 4.014 4.014 12.048", "Ge 4.014 0.002 12.049", "Ge 0.001 4.015 12.049", "Ge 2.007 0.002 13.467", "Ge 6.021 4.015 13.467", "Ge 6.021 0.001 13.467", "Ge 2.008 4.015 13.467", "Ge 2.007 2.008 14.886", "Ge 6.021 6.022 14.885", "Ge 2.008 6.022 14.885", "Ge 6.021 2.008 14.885", "Ge 4.014 2.008 16.304", "Ge 0.001 6.021 16.304", "Ge 4.014 6.022 16.304", "Ge 0.001 2.009 16.304", "Ge 0.000 0.002 17.721", "Ge 4.014 4.016 17.721", "Ge 4.015 0.002 17.723", "Ge 0.001 4.015 17.724", "Ge 2.006 0.002 19.140", "Ge 6.019 4.015 19.140", "Ge 6.023 0.002 19.142", "Ge 2.009 4.016 19.142", "Ge 2.008 2.008 20.558", "Ge 6.022 6.021 20.558", "Ge 2.007 6.023 20.560", "Ge 6.021 2.010 20.560", "Ge 4.013 2.005 21.979", "Ge 0.000 6.018 21.978", "Ge 4.016 6.025 21.976", "Ge 0.002 2.012 21.976", "Ge -0.003 0.003 23.388", "Ge 4.011 4.016 23.388", "Ge 4.018 0.000 23.404", "Ge 0.004 4.013 23.403", "Ge 1.999 -0.002 24.807", "Ge 6.013 4.011 24.807", "Ge 6.030 0.005 24.822", "Ge 2.016 4.018 24.821", "Ge 2.011 2.000 26.224", "Ge 6.025 6.013 26.224", "Ge 2.005 6.030 26.239", "Ge 6.018 2.016 26.239", "Ge 4.007 1.978 27.658", "Ge -0.007 5.991 27.659", "Ge 4.023 6.053 27.644", "Ge 0.010 2.039 27.644", "Ge -0.031 0.010 29.034", "Ge 3.982 4.023 29.034", "Si 4.040 -0.006 29.048", "Si 0.026 4.007 29.048", "Ge 2.024 -0.031 30.397", "Ge 6.037 3.982 30.397", "Si 6.000 0.026 30.411", "Si 1.986 4.040 30.411", "Ge 2.036 2.024 31.762", "Ge 6.049 6.037 31.763", "Si 1.978 6.001 31.776", "Si 5.992 1.987 31.776", "Si 4.031 1.984 33.140", "Si 0.017 5.998 33.140", "Ge 3.994 6.042 33.127", "Ge -0.020 2.029 33.127", "Ge -0.025 -0.020 34.498", "Ge 3.989 3.993 34.498", "Si 4.034 0.017 34.499", "Si 0.020 4.031 34.499", "Ge 2.027 -0.025 35.862", "Ge 6.040 3.989 35.862", "Si 5.998 0.020 35.864", "Si 1.985 4.033 35.864", "Ge 2.028 2.027 37.227", "Ge 6.042 6.040 37.227", "Si 1.984 5.998 37.229", "Si 5.997 1.986 37.229", "Si 4.032 1.985 38.594", "Si 0.019 5.999 38.593", "Ge 3.991 6.041 38.592", "Ge -0.023 2.028 38.591", "Ge -0.024 -0.022 39.957", "Ge 3.990 3.991 39.958", "Si 4.032 0.019 39.957", "Si 0.019 4.033 39.957", "Ge 2.026 -0.023 41.322", "Ge 6.041 3.991 41.322", "Si 5.998 0.020 41.322", "Si 1.984 4.034 41.322", "Ge 2.027 2.028 42.687", "Ge 6.040 6.042 42.687", "Si 1.984 5.999 42.687", "Si 5.998 1.985 42.686", "Si 4.032 1.986 44.051", "Si 0.019 5.999 44.052", "Ge 3.990 6.041 44.051", "Ge -0.024 2.028 44.051", "Ge -0.023 -0.023 45.417", "Ge 3.990 3.991 45.417", "Si 4.032 0.020 45.415", "Si 0.018 4.034 45.415", "Ge 2.028 -0.022 46.781", "Ge 6.041 3.992 46.782", "Si 5.997 0.020 46.780", "Si 1.983 4.034 46.780", "Ge 2.026 2.029 48.146", "Ge 6.039 6.043 48.146", "Si 1.984 5.998 48.144", "Si 5.998 1.985 48.144", "Si 4.033 1.988 49.509", "Si 0.019 6.002 49.509", "Ge 3.988 6.038 49.511", "Ge -0.025 2.025 49.510", "Ge -0.021 -0.023 50.881", "Ge 3.993 3.990 50.882", "Si 4.030 0.021 50.868", "Si 0.016 4.034 50.868", "Ge 2.034 -0.018 52.246", "Ge 6.048 3.996 52.246", "Si 5.991 0.019 52.233", "Si 1.977 4.032 52.233", "Ge 2.022 2.038 53.612", "Ge 6.037 6.051 53.611", "Si 1.986 5.993 53.598", "Si 5.999 1.980 53.598", "Si 4.039 2.013 54.960", "Si 0.026 6.026 54.961", "Ge 3.981 6.011 54.974", "Ge -0.033 1.997 54.974"], "doped": ["Ge 0.018 -0.055 0.751", "Ge 4.031 3.959 0.751", "Ge 4.015 0.007 0.736", "Ge 0.001 4.020 0.736", "Ge 2.019 -0.014 2.169", "Ge 6.033 4.000 2.169", "Ge 6.026 -0.031 2.153", "Ge 2.013 3.983 2.154", "Ge 2.007 1.988 3.584", "Ge 6.021 6.002 3.584", "Ge 2.025 5.995 3.569", "Ge 6.038 1.981 3.569", "Ge 4.026 1.987 4.985", "Ge 0.013 6.001 4.985", "Ge 4.019 5.998 5.001", "Ge 0.005 1.985 5.001", "Ge 0.011 -0.024 6.411", "Ge 4.025 3.989 6.411", "Ge 4.022 -0.017 6.408", "Ge 0.008 3.997 6.409", "Ge 2.017 -0.018 7.827", "Ge 6.031 3.995 7.828", "Ge 6.030 -0.021 7.825", "Ge 2.016 3.993 7.825", "Ge 2.016 1.988 9.244", "Ge 6.030 6.001 9.245", "Ge 2.019 6.001 9.242", "Ge 6.033 1.987 9.242", "Ge 4.025 1.988 10.659", "Ge 0.012 6.002 10.659", "Ge 4.024 6.001 10.661", "Ge 0.011 1.988 10.661", "Ge 0.012 -0.019 12.077", "Ge 4.025 3.994 12.076", "Ge 4.025 -0.018 12.077", "Ge 0.012 3.996 12.076", "Ge 2.019 -0.018 13.495", "Ge 6.032 3.995 13.492", "Ge 6.033 -0.018 13.493", "Ge 2.019 3.995 13.494", "Ge 2.020 1.989 14.911", "Ge 6.033 6.001 14.909", "Ge 2.020 6.001 14.911", "Ge 6.033 1.989 14.909", "Ge 4.028 1.989 16.327", "Ge 0.012 6.001 16.327", "Ge 4.028 6.002 16.327", "Ge 0.012 1.990 16.327", "Ge 0.011 -0.018 17.741", "Ge 4.028 3.996 17.745", "Ge 4.029 -0.018 17.744", "Ge 0.013 3.995 17.747", "Ge 2.019 -0.019 19.153", "Ge 6.033 3.995 19.164", "Ge 6.035 -0.018 19.163", "Ge 2.022 3.995 19.162", "Ge 2.020 1.983 20.572", "Ge 6.034 6.002 20.580", "Ge 2.020 6.006 20.575", "Ge 6.033 1.988 20.582", "Ge 4.022 1.981 21.995", "Ge 0.016 6.000 21.996", "Ge 4.025 6.008 21.993", "Ge 0.018 1.988 21.993", "Ge 0.011 -0.019 23.409", "Ge 4.015 3.995 23.395", "Ge 4.028 -0.020 23.425", "Ge 0.023 3.993 23.412", "Ge 2.011 -0.022 24.830", "Ge 6.023 3.991 24.792", "Ge 6.041 -0.017 24.841", "Ge 2.028 3.997 24.841", "Ge 2.023 1.980 26.249", "Ge 6.034 5.978 26.223", "Ge 2.018 6.008 26.263", "Ge 6.029 2.011 26.237", "Ge 4.032 1.985 27.669", "Ge -0.005 5.935 27.666", "Ge 4.045 6.006 27.658", "Ge 0.008 2.050 27.653", "Ge -0.164 -0.014 28.970", "Ge 3.999 4.001 29.086", "Si 4.177 -0.022 28.998", "Si 0.027 3.986 29.101", "Sb 2.028 -0.050 30.456", "Ge 6.048 3.959 30.458", "Si 6.003 0.004 30.494", "Si 1.993 4.024 30.448", "Ge 2.044 2.145 31.945", "Ge 6.059 6.008 31.834", "Si 1.984 5.844 31.948", "Si 5.996 1.969 31.843", "Si 4.071 1.965 33.244", "Si 0.003 5.955 33.242", "Ge 4.024 6.005 33.231", "Ge -0.047 2.013 33.235", "Ge -0.020 -0.052 34.583", "Ge 4.009 3.964 34.608", "Si 4.047 -0.008 34.583", "Si 0.021 4.007 34.607", "Ge 2.038 -0.052 35.943", "Ge 6.054 3.963 35.977", "Si 6.004 -0.005 35.950", "Si 1.991 4.008 35.950", "Ge 2.038 2.000 37.309", "Ge 6.052 6.023 37.321", "Si 1.992 5.973 37.309", "Si 6.005 1.952 37.320", "Si 4.041 1.955 38.674", "Si 0.032 5.975 38.675", "Ge 3.997 6.020 38.674", "Ge -0.013 1.998 38.673", "Ge -0.011 -0.049 40.038", "Ge 3.998 3.965 40.031", "Si 4.041 -0.005 40.038", "Si 0.030 4.007 40.031", "Ge 2.038 -0.048 41.401", "Ge 6.051 3.964 41.393", "Si 6.008 -0.006 41.396", "Si 1.994 4.008 41.395", "Ge 2.038 2.004 42.759", "Ge 6.051 6.015 42.756", "Si 1.994 5.972 42.758", "Si 6.008 1.959 42.756", "Si 4.044 1.961 44.119", "Si 0.029 5.972 44.118", "Ge 4.000 6.015 44.118", "Ge -0.014 2.003 44.119", "Ge -0.013 -0.048 45.480", "Ge 4.001 3.965 45.482", "Si 4.043 -0.005 45.478", "Si 0.029 4.008 45.480", "Ge 2.038 -0.047 46.842", "Ge 6.052 3.967 46.843", "Si 6.007 -0.005 46.840", "Si 1.994 4.009 46.841", "Ge 2.036 2.004 48.204", "Ge 6.050 6.019 48.204", "Si 1.995 5.974 48.202", "Si 6.008 1.960 48.203", "Si 4.043 1.964 49.564", "Si 0.030 5.978 49.564", "Ge 3.999 6.015 49.566", "Ge -0.015 2.001 49.566", "Ge -0.011 -0.047 50.934", "Ge 4.003 3.967 50.933", "Si 4.040 -0.003 50.921", "Si 0.026 4.011 50.920", "Ge 2.044 -0.041 52.296", "Ge 6.058 3.972 52.296", "Si 6.000 -0.005 52.283", "Si 1.987 4.009 52.283", "Ge 2.033 2.014 53.659", "Ge 6.046 6.028 53.659", "Si 1.995 5.970 53.645", "Si 6.009 1.957 53.645", "Si 4.049 1.990 55.005", "Si 0.035 6.004 55.005", "Ge 3.991 5.988 55.019", "Ge -0.023 1.974 55.019"]}, "run_times": ["r²SCAN relaxation in our DFT code, 24 runs (160 atoms): 175 to 586 s each on 16 vCPUs (AMD EPYC).", "search of the dopant's sites with the learned potential PET-MAD (160 atoms): 343 s on 16 vCPUs (Intel Xeon).", "r²SCAN single point in our DFT code, 12 runs (2 to 160 atoms): 6 to 186 s each on 16 vCPUs (AMD EPYC).", "r²SCAN single point in our DFT code, 21 runs (160 atoms): 170 to 296 s each on 32 vCPUs (AMD EPYC).", "HSE06 single point in our DFT code, 5 runs (160 atoms): 199 to 524 s each on 60 vCPUs (AMD EPYC, Intel Xeon).", "HSE06 single point in our DFT code, 5 runs (160 atoms): 147 to 205 s each on 32 vCPUs (AMD EPYC).", "r²SCAN relaxation in our DFT code, 4 runs (320 atoms): 155 to 413 s each on 32 vCPUs (AMD EPYC).", "r²SCAN single point in our DFT code, 4 runs (320 atoms): 381 to 519 s each on 60 vCPUs (AMD EPYC, Intel Xeon).", "r²SCAN band edges of a bulk crystal in our DFT code, 4 runs (2 to 8 atoms): 4 to 16 s each on 16 vCPUs (AMD EPYC).", "HSE06 band edges of a bulk crystal in our DFT code, 2 runs (2 to 8 atoms): 6 to 23 s each on 16 vCPUs (AMD EPYC)."]}